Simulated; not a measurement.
{"formula": "KTl(HF2)2", "space_group": "I422", "property": "effective masses", "method": {"name": "r²SCAN without spin–orbit coupling or phonons, as the bare bands' conductivity masses, averaged over each edge's carriers at 300 K", "program": "The DFT code and BoltzTraP2 26.3.1", "known_error": "Without spin–orbit coupling, masses in compounds of Tl, Pb, Bi, Po or At can be far off, and in our tests on two lead chalcogenides were about four times the measured ones or more."}, "notes": ["A carrier's mass is the harmonic mean over directions.", "The distance to the next band is the least at one k-point, among the states within 0.1 eV of the edge.", "Spin–orbit coupling on its heavy atoms can change the masses markedly.", "Coordinates of k are in the reciprocal axes of the conventional cell.", "The remaining notes are on the crystal's structure and ground state.", "Without spin–orbit coupling, the gap in r²SCAN of a halide of Tl or Pb is typically about 10% too narrow.", "With spin–orbit coupling a gap in r²SCAN is usually too narrow, so it needn't be nearer the real one than the gap without."], "structure": {"cell": {"a": 5.72, "c": 7.056}, "sites": [["K", "2a", 0, 0, 0], ["Tl", "2b", 0, 0, 0.5], ["H", "4d", 0, 0.5, 0.25], ["F", "8j", 0.3592, 0.8592, 0.25]], "relaxed_in": "r²SCAN", "starting_structure": "a calculated one from the Open Quantum Materials Database"}, "values": {"electron_mass_mₑ": 0.98, "electron_masses_by_direction_mₑ": {"in the ab plane": 1.1, "along c": 0.84}, "electron_density_of_states_mass_mₑ": 1.5, "effective_density_of_conduction_states_at_300_K_per_cm3": 4.7e+19, "conduction_bottom_at": "zone-boundary point k = (0.5, 0.5, 0)", "distance_to_the_next_conduction_band_eV": 1.63, "hole_mass_mₑ": 1.0, "hole_masses_by_direction_mₑ": {"in the ab plane": 1.4, "along c": 0.7}, "hole_density_of_states_mass_mₑ": 1.1, "effective_density_of_valence_states_at_300_K_per_cm3": 2.8e+19, "valence_top_at": "zone-boundary point k = (0, 0, 1)", "distance_to_the_next_valence_band_eV": 2.31}, "ground_state": {"method": "r²SCAN", "program": "dft", "energy_above_hull_meV_per_atom": 7, "magnetic_order": "none"}, "run_times": {"this_property": ["r²SCAN single point with band energies, 3 runs (8 atoms, 72 k-points): from 6 s (bands at 50 k-points) to 15 s (bands at 151 k-points) on 4 vCPUs (AMD EPYC), summing to 32 s.", "r²SCAN single point with band energies, 2 runs (8 atoms, 72 k-points, bands at 320 k-points): 7 s each on 16 vCPUs (AMD EPYC).", "BoltzTraP2, band interpolation and Boltzmann transport (8 atoms, 2 bands, 369 irreducible k-points): 5 s on 4 vCPUs (AMD EPYC).", "Together these used 6.2 vCPU-minutes."]}}